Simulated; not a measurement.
{"layers_of": "EtCp", "formula": "C7H9", "series": "Only the coverage changes.", "abbreviations": {"EtCp": "ethylcyclopentadienyl, C7H9"}, "face": "NiAl(110)", "about": "Part of a network of reactions for the thermal atomic layer deposition of NiAl on itself. The slab was cut from the crystal at rev-vdW-DF2's lattice (a = 2.881 Å), and is 6.2 Å thick, with its lowest 50% of atoms held and Al and Ni outermost. In rev-vdW-DF2 it had the lowest surface energy of 8 endings of 5 low-index faces that aren't polar, each in its smallest cell, at chemical potentials midway between those of the film's equilibria with its two neighbouring solids. In rev-vdW-DF2's tests of this slab with Cl, CO and an adatom, a finer k-mesh than the energies' moved an energy of adsorption by up to 0.02 eV (1.2%), a wider cell (where the site was the same) by 0.01 eV (1.1%), and more held layers by 0.04 eV (2.9%), where the percentages are of those energies' mean size.", "method": "Plane-wave PAW DFT in our DFT code. rev-vdW-DF2 made the structures and vibrations, from starts that learned potentials proposed, and r²SCAN+rVV10, optB88-vdW and RPBE are single points on those structures. optB88-vdW is close kin to rev-vdW-DF2, so their agreement shows little. RPBE has no dispersion, so it binds large fragments too weakly, to the slab and to each other. A star marks what is adsorbed. Energies are electronic, with no zero-point energy unless they say so. PET-MAD ran with D3 dispersion. The slab is Al56Ni56, with its lowest 56 atoms held, in a cell of 1.64 nm² by 25 Å, with a dipole correction. Its k-mesh is 2×2 shifted for structures and 3×3 for energies, which are extrapolated from a Gaussian smearing of 0.2 eV. Each energy had a search for lower electronic states. rev-vdW-DF2's also tested for a magnet, and the other methods have spin only where it found one. Each layer is the lowest that was found with every copy whole and touching the slab, and with no atom of the slab over about 1.8 Å from its site. It has to repeat with the cell, so an order that doesn't fit is missed. Copies may not come within bonding distance, of about 1.25 single bonds, except by metal, Si or B atoms, or as bare P. Nothing here tests a layer against breaking up, or against a compound of the film. The cell holds only a few copies, and some counts can't pack evenly in it. So where the binding jumps, and by how much, depends on the cell as well as on the ligand. ", "known_errors": ["Against 9 binding energies of H, O and small molecules on Ru, Rh and Ir, derived from measurements, the mean absolute error was 0.33 eV (29% of the mean size) in rev-vdW-DF2, 0.49 (43%) in r²SCAN+rVV10, 0.33 (29%) in optB88-vdW and 0.29 (25%) in RPBE. In rev-vdW-DF2, all of them were too strong. RPBE's error is mostly that of NH₃ and two alkanes, which it binds too weakly or not at all. In rev-vdW-DF2, 7 differences between them of over 0.2 eV (0.61 on average) were 25% off, and 100% had the right sign. So rev-vdW-DF2 missed our pass mark (0.2 eV and 25%, with differences under 50% off and 85% right in sign). Trends between faces are barely tested. No measured case had a halogen, a precursor or a large ligand, or was on Mo or a compound.", "Against the 7 densest layers seen in vacuum on Ru and Rh, the mean absolute error was 0.10 of a layer (17% of the mean size) in rev-vdW-DF2, 0.14 (23%) in r²SCAN+rVV10, 0.10 (17%) in optB88-vdW and 0.08 (14%) in RPBE. Ours end where one more molecule binds by under 30 kT, partly at assumed temperatures, and Cl's and Br's were 56% and 31% too dense in rev-vdW-DF2, though slow sticking may limit the measured ones. Against 2 measured falls of binding with coverage on Ru, the mean absolute error was 0.18 eV (41% of the mean size) in rev-vdW-DF2, 0.15 (34%) in r²SCAN+rVV10, 0.18 (40%) in optB88-vdW and 0.07 (16%) in RPBE. So rev-vdW-DF2 met our pass mark (20% in the layers, and 0.2 eV and 50% in the falls). No measured case was of a large ligand, or on Mo or a compound.", "For 42 random fragments and faces, a search twice as long from another seed differed by 0.010 eV a copy on average over 216 counts (4% of their mean change with coverage), and 0.24 at worst, where no atom of the slab had moved by over 0.8 Å. Where one had, it was 0.037 eV a copy on average over 69 counts (11% of their mean change with coverage), and 0.23 at worst.", "In 54 random cases with no spin in the narrower cells, VASP's r²SCAN+rVV10 gave the changes in a copy's mean energy with coverage within 0.011 eV of this program's on average (2.4% of their mean size), and 0.05 eV at worst."], "search": "At each count the learned potential PET-MAD began 80 to 112 relaxations, of ordered and random arrangements and of changes to the lowest. Another learned potential also ranked the lowest, with short anneals. DFT relaxed up to 5 of each count, and a lower one may exist.", "reaction": "7 CH4(g) → (EtCp)* + 9.5 H2(g)", "how_to_read": "A further copy's energy is the mean for those added since the row before. Structures have z from the clean slab's highest atom, and leave out H. Distances between copies leave out H.", "clean_face_in_rev-vdW-DF2": {"sides_Å": [[14.11, 0.0], [-4.7, 11.64]], "repeats_of_its_smallest_cell": 14, "work_function_eV": 4.87, "highest_atoms_Å": "Al 7.06 7.49 -2.12; Al 9.41 4.16 -2.12; Al 11.76 0.83 -2.12; Al 4.70 5.82 -2.12; Al 7.06 2.50 -2.12; Al 4.70 10.81 -2.12; Al 0.00 7.49 -2.12; Al 2.35 4.16 -2.13; Al 4.70 0.83 -2.12; Al 2.35 9.15 -2.12; Al 11.76 5.82 -2.13; Al 0.00 2.50 -2.12; Al -2.35 10.81 -2.12; Al 9.41 9.15 -2.12; Ni 7.05 9.98 -2.16; Ni 9.41 6.65 -2.16; Ni 11.76 3.33 -2.16; Ni 4.70 8.32 -2.16; Ni 7.05 4.99 -2.16; Ni 9.41 1.67 -2.16; Ni 0.00 9.98 -2.16; Ni 2.35 6.65 -2.15; Ni 4.70 3.33 -2.16; Ni 7.05 0.00 -2.16; Ni -2.35 8.32 -2.16; Ni 0.00 4.99 -2.16; Ni 2.35 1.66 -2.16; Ni 14.11 0.00 -2.16; Al 5.88 9.15 0.00; Al 8.23 5.82 0.00; Al 10.58 2.50 0.00; Al 3.53 7.49 0.00; Al 5.88 4.16 0.00; Al 8.23 0.83 0.00; Al -1.18 9.15 0.00; Al 1.17 5.82 0.00; Al 3.53 2.50 0.00; Al 1.17 10.81 0.00; Al 10.58 7.49 0.00; Al -1.18 4.16 0.00; Al 1.17 0.83 0.00; Al 8.23 10.81 0.00; Ni 8.23 8.32 -0.20; Ni 10.58 4.99 -0.20; Ni 12.93 1.66 -0.20; Ni 5.88 6.65 -0.20; Ni 8.23 3.33 -0.20; Ni 10.58 0.00 -0.20; Ni 1.18 8.32 -0.20; Ni 3.52 4.99 -0.20; Ni 5.88 1.67 -0.20; Ni 3.53 9.98 -0.20; Ni -1.18 6.66 -0.20; Ni 1.17 3.33 -0.20; Ni 3.53 0.00 -0.20; Ni -3.53 9.98 -0.20"}, "layers": [{"copies": 1, "per_nm²": 0.6, "each_further_copy_eV": {"rev-vdW-DF2": 6.45, "r²SCAN+rVV10": 7.14, "optB88-vdW": 6.52, "RPBE": 8.72, "range": "2.27 eV, 31% of their mean size (0.69 eV without RPBE)", "signs": "agree"}, "in_rev-vdW-DF2": {"copies_by_their_bonds": {"C to 1 Al; C to 1 Al and 1 Ni (×2); C to 1 Ni (×2)": 1}, "bonds_to_the_slab_Å": {"C–Al": "2.15 to 2.50", "C–Ni": "2.14 to 2.18"}, "mean_bader_charge_e": -0.89, "work_function_eV": 4.3, "largest_move_of_a_slab_atom_Å": 0.22, "structure_Å": "C 1.32 0.61 4.45; C 1.56 0.28 2.97; C 0.87 1.26 2.04; C 1.32 2.66 1.96; C 0.18 3.53 1.88; C -1.04 2.68 1.88; C -0.60 1.32 1.96"}}, {"copies": 2, "per_nm²": 1.2, "each_further_copy_eV": {"rev-vdW-DF2": 6.56, "r²SCAN+rVV10": 7.26, "optB88-vdW": 6.62, "RPBE": 8.98, "range": "2.42 eV, 33% of their mean size (0.70 eV without RPBE)", "signs": "agree"}, "mean_of_all_copies_eV": {"rev-vdW-DF2": 6.5, "r²SCAN+rVV10": 7.2, "optB88-vdW": 6.57, "RPBE": 8.85}, "in_rev-vdW-DF2": {"copies_by_their_bonds": {"C to 1 Al; C to 1 Al and 1 Ni (×2); C to 1 Ni (×2)": 2}, "bonds_to_the_slab_Å": {"C–Al": "2.14 to 2.55", "C–Ni": "2.14 to 2.20"}, "to_the_nearest_other_copy_Å": "3.67", "mean_bader_charge_e": -0.92, "work_function_eV": 3.81, "largest_move_of_a_slab_atom_Å": 0.24, "structure_Å": "C 5.82 0.45 4.35; C 5.63 0.27 2.84; C 6.44 1.29 2.06; C 6.03 2.66 1.92; C 7.24 3.51 1.87; C 8.38 2.64 1.95; C 7.91 1.25 2.04; C -1.12 7.88 4.35; C -0.94 8.05 2.84; C -1.74 7.03 2.06; C -1.33 5.66 1.92; C -2.54 4.81 1.87; C -3.68 5.68 1.95; C -3.21 7.06 2.04"}}, {"copies": 3, "per_nm²": 1.8, "each_further_copy_eV": {"rev-vdW-DF2": 6.53, "r²SCAN+rVV10": 7.53, "optB88-vdW": 6.33, "RPBE": 8.68, "range": "2.35 eV, 32% of their mean size (1.20 eV without RPBE)", "signs": "agree"}, "mean_of_all_copies_eV": {"rev-vdW-DF2": 6.51, "r²SCAN+rVV10": 7.31, "optB88-vdW": 6.49, "RPBE": 8.79}, "in_rev-vdW-DF2": {"copies_by_their_bonds": {"C to 1 Al and 1 Ni; C to 1 Ni (×2)": 2, "C to 1 Al (×2); C to 1 Ni": 1}, "bonds_to_the_slab_Å": {"C–Al": "2.49 to 2.52", "C–Ni": "2.10 to 2.26"}, "to_the_nearest_other_copy_Å": "3.65 to 3.77", "mean_bader_charge_e": -0.6, "work_function_eV": 3.79, "largest_move_of_a_slab_atom_Å": 0.23, "structure_Å": "C 2.02 8.67 3.68; C 1.92 7.25 3.13; C 3.20 6.70 2.58; C 3.40 5.32 2.18; C 4.79 5.15 1.87; C 5.45 6.46 1.97; C 4.41 7.38 2.42; C 11.93 6.28 3.68; C 12.08 7.69 3.12; C 10.82 8.28 2.57; C 10.66 9.66 2.18; C 9.27 9.87 1.87; C 8.57 8.58 1.97; C 9.58 7.64 2.42; C 7.65 3.92 3.79; C 7.49 2.47 3.34; C 8.75 1.84 2.84; C 8.90 0.50 2.44; C 10.29 0.25 2.09; C 10.97 1.51 2.30; C 10.02 2.47 2.72"}}, {"copies": 4, "per_nm²": 2.4, "each_further_copy_eV": {"rev-vdW-DF2": 6.73, "r²SCAN+rVV10": 7.51, "optB88-vdW": 6.68, "RPBE": 9.22, "range": "2.54 eV, 34% of their mean size (0.83 eV without RPBE)", "signs": "agree"}, "mean_of_all_copies_eV": {"rev-vdW-DF2": 6.57, "r²SCAN+rVV10": 7.36, "optB88-vdW": 6.54, "RPBE": 8.9}, "in_rev-vdW-DF2": {"copies_by_their_bonds": {"C to 1 Al; C to 1 Al and 1 Ni; C to 1 Ni (×3)": 1, "C to 1 Al; C to 1 Ni (×4)": 1, "C to 1 Al; C to 1 Ni": 1, "C to 1 Al (×2); C to 1 Ni": 1}, "bonds_to_the_slab_Å": {"C–Al": "2.12 to 2.50", "C–Ni": "2.11 to 2.33"}, "to_the_nearest_other_copy_Å": "3.61 to 3.72", "mean_bader_charge_e": -0.79, "work_function_eV": 3.61, "largest_move_of_a_slab_atom_Å": 0.26, "structure_Å": "C 10.54 6.27 4.34; C 10.76 6.40 2.82; C 9.97 5.38 2.05; C 10.41 4.02 1.91; C 9.21 3.14 1.85; C 8.05 3.99 1.92; C 8.49 5.39 2.02; C 2.83 1.55 4.29; C 2.47 1.43 2.80; C 3.67 1.00 1.97; C 4.90 1.85 1.89; C 6.04 0.98 1.94; C 5.58 -0.41 2.00; C 4.12 -0.36 2.00; C 0.65 8.45 4.63; C 0.43 7.67 3.33; C 1.65 6.93 2.86; C 1.70 5.58 2.48; C 3.07 5.24 2.12; C 3.83 6.45 2.30; C 2.95 7.48 2.71; C 4.51 10.41 4.76; C 4.95 10.99 3.41; C 6.24 10.42 2.91; C 6.45 9.09 2.46; C 7.83 8.94 2.12; C 8.46 10.20 2.35; C 7.47 11.10 2.82"}}, {"copies": 5, "per_nm²": 3.0, "each_further_copy_eV": {"rev-vdW-DF2": 7.39, "r²SCAN+rVV10": 8.18, "optB88-vdW": 7.19, "RPBE": 10.25, "range": "3.06 eV, 37% of their mean size (0.99 eV without RPBE)", "signs": "agree"}, "mean_of_all_copies_eV": {"rev-vdW-DF2": 6.73, "r²SCAN+rVV10": 7.53, "optB88-vdW": 6.67, "RPBE": 9.17}, "in_rev-vdW-DF2": {"copies_by_their_bonds": {"C to 1 Al; C to 1 Al and 1 Ni; C to 1 Ni (×3)": 1, "C to 1 Al; C to 1 Ni": 1, "C to 1 Al": 1, "C to 1 Al; C to 1 Al and 1 Ni (×2); C to 1 Ni (×2)": 1, "C to 1 Al (×2); C to 1 Ni": 1}, "bonds_to_the_slab_Å": {"C–Al": "2.10 to 2.54", "C–Ni": "2.09 to 2.29"}, "to_the_nearest_other_copy_Å": "3.26 to 3.47", "mean_bader_charge_e": -0.76, "work_function_eV": 3.74, "largest_move_of_a_slab_atom_Å": 0.24, "structure_Å": "C 0.10 5.44 4.22; C -0.26 5.19 2.75; C -0.20 6.46 1.92; C -1.31 7.37 1.94; C -0.84 8.76 1.98; C 0.62 8.69 1.92; C 1.03 7.31 1.87; C 4.92 0.63 3.73; C 5.70 1.90 3.41; C 4.87 3.08 3.02; C 5.25 4.42 3.24; C 4.27 5.27 2.71; C 3.25 4.49 2.10; C 3.64 3.08 2.31; C 13.27 1.70 5.95; C 12.75 1.50 4.52; C 13.74 0.81 3.64; C 13.79 -0.59 3.35; C 14.91 -0.86 2.56; C 15.58 0.40 2.31; C 14.84 1.41 3.03; C 4.41 12.56 4.28; C 4.73 13.01 2.85; C 4.76 11.80 1.93; C 5.91 10.93 1.94; C 5.48 9.52 1.95; C 4.01 9.55 1.87; C 3.56 10.91 1.84; C 9.71 4.61 5.04; C 10.34 5.17 3.76; C 9.39 6.05 3.00; C 8.19 5.60 2.40; C 7.47 6.73 1.90; C 8.30 7.89 2.13; C 9.45 7.44 2.85"}}, {"copies": 7, "per_nm²": 4.3, "each_further_copy_eV": {"rev-vdW-DF2": 7.02, "r²SCAN+rVV10": 7.87, "optB88-vdW": 6.81, "RPBE": 9.31, "range": "2.50 eV, 32% of their mean size (1.06 eV without RPBE)", "signs": "agree"}, "mean_of_all_copies_eV": {"rev-vdW-DF2": 6.81, "r²SCAN+rVV10": 7.63, "optB88-vdW": 6.71, "RPBE": 9.21}, "in_rev-vdW-DF2": {"copies_by_their_bonds": {"C to 1 Al; C to 1 Ni": 6, "C to 1 Al; C to 1 Ni; H to 1 Ni": 1}, "bonds_to_the_slab_Å": {"C–Al": "2.27 to 2.30", "C–Ni": "2.15 to 2.18", "H–Ni": "1.82"}, "to_the_nearest_other_copy_Å": "3.19 to 3.22", "mean_bader_charge_e": -0.65, "work_function_eV": 3.59, "largest_move_of_a_slab_atom_Å": 0.13, "structure_Å": "C 0.47 6.01 5.82; C -0.07 6.60 4.51; C -0.08 5.58 3.41; C -1.12 4.66 3.17; C -0.69 3.73 2.19; C 0.67 4.06 1.83; C 1.01 5.24 2.57; C 8.37 3.38 5.46; C 9.59 3.26 4.55; C 9.44 2.25 3.46; C 8.34 1.41 3.21; C 8.68 0.47 2.20; C 10.06 0.71 1.83; C 10.49 1.86 2.58; C 0.48 10.96 5.84; C -0.03 11.56 4.53; C -0.07 10.54 3.43; C 1.01 10.18 2.58; C 0.65 9.01 1.84; C -0.73 8.71 2.20; C -1.13 9.65 3.19; C 9.86 7.65 5.84; C 9.32 8.23 4.52; C 9.30 7.20 3.43; C 8.25 6.29 3.19; C 8.66 5.35 2.21; C 10.03 5.67 1.85; C 10.38 6.85 2.59; C 5.12 9.35 5.81; C 4.61 9.94 4.49; C 4.61 8.91 3.40; C 5.70 8.56 2.57; C 5.38 7.37 1.84; C 4.01 7.04 2.20; C 3.58 7.98 3.16; C 4.45 4.19 5.94; C 4.44 4.85 4.55; C 4.50 3.84 3.44; C 3.51 2.89 3.17; C 3.99 1.98 2.19; C 5.35 2.37 1.87; C 5.62 3.55 2.63; C 0.54 1.03 5.81; C -0.09 1.58 4.52; C -0.10 0.56 3.42; C 0.99 0.22 2.59; C 0.66 -0.96 1.85; C -0.70 -1.29 2.19; C -1.13 -0.36 3.17"}}], "denser_layers": "With 8 copies PET-MAD's relaxations left no such layer: two copies came within bonding distance (27 starts); a copy rose out of contact with the slab (5 starts). DFT didn't try that count. So the last row is where the search ended, and a real layer may saturate before or after it.", "unevenness": "In rev-vdW-DF2 these counts lie above patches of a thinner and a denser layer: 5 (0.25 eV a cell). Either the copies gather into islands, or the cell or the search missed a lower arrangement.", "whether_the_methods_agree_on_further_copies": {"margin_eV": 0.05, "on_each_member's_sign": {"agree": 6, "disagree": 0}, "on_each_pair's_order": {"agree": 12, "disagree": 2, "too_close_to_tell": 1}}, "run_times": ["a search for a fragment's layers with the learned potential PET-MAD (256 atoms): 5,318 s on 16 vCPUs (AMD EPYC).", "anneals by molecular dynamics, and relaxations with a learned potential, and not DFT, 6 runs (128 to 224 atoms): 110 to 163 s each on one shared H100.", "relaxations with a learned potential, and not DFT, 6 runs (128 to 224 atoms): 2 to 3 s each on one shared H100.", "rev-vdW-DF2 relaxation of a slab in our DFT code, 27 runs (112 to 224 atoms): 39 to 720 s each on 16 vCPUs (AMD EPYC).", "rev-vdW-DF2 single point on a slab in our DFT code, with a search for lower electronic states, 7 runs (112 to 192 atoms): 30 to 544 s each on 16 vCPUs (AMD EPYC).", "r²SCAN+rVV10 single point on a slab in our DFT code, with a search for lower electronic states, 6 runs (112 to 192 atoms): 181 to 423 s each on 16 vCPUs (AMD EPYC, Intel Xeon).", "optB88-vdW single point on a slab in our DFT code, with a search for lower electronic states, 6 runs (112 to 192 atoms): 49 to 127 s each on 16 vCPUs (AMD EPYC).", "RPBE single point on a slab in our DFT code, with a search for lower electronic states, 6 runs (112 to 192 atoms): 39 to 102 s each on 16 vCPUs (AMD EPYC, Intel Xeon).", "rev-vdW-DF2 single point on a slab in our DFT code, with a search for lower electronic states (224 atoms): 374 s on 32 vCPUs (AMD EPYC).", "r²SCAN+rVV10 single point on a slab in our DFT code, with a search for lower electronic states (224 atoms): 188 s on 32 vCPUs (AMD EPYC).", "optB88-vdW single point on a slab in our DFT code, with a search for lower electronic states (224 atoms): 83 s on 32 vCPUs (AMD EPYC).", "RPBE single point on a slab in our DFT code, with a search for lower electronic states (224 atoms): 56 s on 32 vCPUs (AMD EPYC)."]}